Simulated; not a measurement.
{"formula": "Cs2U2NpSe6", "space_group": "C2/m", "property": "band gap", "method": {"name": "HSE06, without phonons or spin–orbit coupling", "program": "dft", "known_error": "We have no test on such magnets, and in our tests on four magnetic dioxides of actinides HSE06 missed the measured gap by 0.3 eV on average."}, "notes": ["The least direct gap is taken within one spin.", "HSE06 with spin–orbit coupling isn't set up here for magnets.", "Spin–orbit coupling, which is left out, splits a partly filled f shell, and may change this gap markedly.", "Coordinates of k are in the reciprocal axes of the conventional cell.", "The remaining notes are on the crystal's structure and ground state.", "A partly filled 5f shell has several states in r²SCAN, and a calculation can end in one that is up to 0.1 eV per atom above the lowest, with another gap and another ranking of the magnetic orders.", "The ground state's moments on uranium and neptunium are the spins alone, without the orbital moments that spin–orbit coupling brings. The real moments on uranium and neptunium, and their order, may be quite different, or they may vanish.", "r²SCAN puts the filled 5f levels of uranium and neptunium too high and the empty ones too low, so the real gap may be much wider than r²SCAN's.", "r²SCAN+rVV10 can choose the wrong magnetic order, or give one to a crystal that really has none."], "caution": "Some of these results are doubtful; see the notes after them.", "structure": {"cell": {"a": 7.393, "b": 12.708, "c": 8.802, "beta": 106.1}, "sites": [["Cs", "4g", 0, 0.1658, 0], ["U", "4h", 0, 0.3337, 0.5], ["Np", "2c", 0, 0, 0.5], ["Se", "4i", 0.277, 0, 0.3154], ["Se", "8j", 0.2279, 0.1692, 0.6856]], "relaxed_in": "r²SCAN+rVV10", "starting_structure": "a calculated one from the Alexandria database"}, "values": {"band_gap_eV": 0.44, "gap_type": "indirect", "valence_top_at": "zone-boundary point k = (0, 1, 0)", "conduction_bottom_at": "zone-boundary point k = (0.5, 0.5, 0)", "least_direct_gap_eV": 0.51, "least_direct_gap_at": "zone-boundary point k = (0.5, 0.5, 0)", "band_gap_with_spin_orbit_eV": null}, "ground_state": {"method": "r²SCAN+rVV10", "program": "dft", "energy_above_hull_meV_per_atom": 0, "band_gap_eV": 0.05, "band_gap_with_spin_orbit_eV": 0.0, "magnetic_order": "ferromagnetic", "kind_of_order_is_decided_in_this_method": false}, "notes_on_the_results": {"notes": ["Both edges belong to the majority spin.", "HSE06's state is the lower of two that were found with the d or f orbitals filled differently, by 9 meV per atom.", "The remaining notes are on the crystal's structure and ground state.", "The magnetic order is undecided, since the states that were compared may fill their orbitals differently."]}, "run_times": {"this_property": ["HSE06 single point with band energies, 3 runs (11 atoms, 3×3×3 k-mesh, bands at 8 k-points, spin-polarised): 22 to 57 min each on 16 vCPUs (Intel Xeon), summing to 2.1 h.", "PBEsol+U single point, 2 runs (11 atoms, 8 k-points, spin-polarised): 41 s to 5.1 min each on 4 vCPUs (Intel Xeon).", "PBEsol+U search for the lowest filling of the orbitals (11 atoms, 8 k-points, spin-polarised, light settings): 15 min on 4 vCPUs (Intel Xeon).", "Together these used 35 vCPU-hours."]}}